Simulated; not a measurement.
{"formula": "NaCu4(AsO4)3", "space_group": "C2/c", "property": "magnetic ground state among collinear orders", "method": {"name": "r²SCAN+U (U = 3 eV on Cu)", "program": "dft", "known_error": "It can choose the wrong order, or give one to a crystal that really has none, and on three antiferromagnets of divalent Cu in our tests, r²SCAN with a U made the strongest coupling 1.3 to 1.9 times the measured one. Its competing phases and elements may have used any of our builds. Put on one zero, their energies agreed within 0.13 meV per atom in nine of ten, but about one magnetic run in fifty ended in another state."}, "notes": ["The moments are spins alone, and a site's is that within a sphere whose radius is about 0.4 of its atom's shortest bond.", "A label such as Cu1 counts that element's sites, in the structure's order.", "In our tests on ten oxides and oxychlorides of divalent Cu, the gap in r²SCAN with a U missed measured ones by 0.4 eV on average, and was from 1.0 too narrow to 0.4 too wide."], "caution": "Some of these results are doubtful; see the notes after them.", "structure": {"cell": {"a": 12.039, "b": 12.409, "c": 7.327, "beta": 118.19}, "sites": [["Na", "4e", 0, 0.0062, 0.25], ["Cu", "4e", 0, 0.495, 0.25], ["Cu", "4e", 0, 0.7341, 0.25], ["Cu", "8f", 0.2195, 0.1565, 0.6399], ["As", "4e", 0, 0.2757, 0.25], ["As", "8f", 0.2262, 0.1179, 0.1194], ["O", "8f", 0.0428, 0.2005, 0.4628], ["O", "8f", 0.1034, 0.3762, 0.2579], ["O", "8f", 0.1186, 0.3894, 0.8286], ["O", "8f", 0.143, 0.1666, 0.8759], ["O", "8f", 0.1653, 0.0044, 0.6165], ["O", "8f", 0.2227, 0.1931, 0.3075]], "relaxed_in": "r²SCAN+U (U = 3 eV on Cu)", "starting_structure": "a measured one from the Crystallography Open Database"}, "values": {"magnetic_order": "antiferromagnetic", "kind_of_order_is_decided_in_this_method": true, "net_moment_μB_per_formula_unit": 0.0, "site_moments_μB": {"Cu1": [0.68, -0.68], "Cu2": [0.75, -0.75], "Cu3": [0.74, -0.74], "O1": [0.04, -0.04], "O4": [0.04, -0.04], "O5": [0.04, -0.04], "O6": [0.05, -0.05]}, "list_of_orders": [{"order": "the ground state's order (spins opposed in all of the Cu1–Cu2 pairs at 2.95 Å, all of the Cu2–Cu3 pairs at 3.40 Å, none of the Cu3–Cu3 pairs at 3.40 Å and all of the Cu1–Cu3 pairs at 3.61 Å)", "energy_meV_per_magnetic_atom": -24}, {"order": "spins opposed in all of the Cu1–Cu2 pairs at 2.95 Å, all of the Cu2–Cu3 pairs at 3.40 Å, half of the Cu3–Cu3 pairs at 3.40 Å and all of the Cu1–Cu3 pairs at 3.61 Å", "energy_meV_per_magnetic_atom": -23}, {"order": "spins opposed in all of the Cu1–Cu2 pairs at 2.95 Å, none of the Cu2–Cu3 pairs at 3.40 Å, none of the Cu3–Cu3 pairs at 3.40 Å and all of the Cu1–Cu3 pairs at 3.61 Å", "energy_meV_per_magnetic_atom": -22}, {"order": "parallel spins", "energy_meV_per_magnetic_atom": 0}]}, "ground_state": {"method": "r²SCAN+U", "program": "dft", "energy_above_hull_meV_per_atom": 0}, "notes_on_the_results": {"notes": ["By their coarse meshes of k-points, the list's energies can be several meV off.", "Spins are opposed in all of the Cu1–Cu2 pairs at 2.97 Å and in all of the Cu2–Cu3 pairs at 3.39 Å.", "This is the lowest state found from 60 collinear starts. The list's distances and energies, per Cu, are from rougher runs with fewer k-points, on the structure relaxed from parallel spins. With the two compared states relaxed and with the full k-points, this state lies 26 meV per Cu below parallel spins. The list leaves out further states, from −22 up.", "The electrons with a U may settle in several states, and this is the lowest that a search found in this cell."]}}